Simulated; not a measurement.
{"formula": "Ba2CaF8", "space_group": "C2/m", "property": "magnetic ordering temperature, exchange couplings and magnons", "method": {"name": "r²SCAN linear response, with a classical Monte Carlo", "program": "The DFT code and UppASD 6.0.2"}, "notes": ["These values belong to the calculated collinear order, which may well not be the real one, and another order would have others.", "The spins are turned slightly, with all the electrons free to relax, and the energy is mapped on E = −Σ J e·e over pairs of unit vectors, so a positive J favours parallel spins.", "The Curie–Weiss temperature is much rougher than an ordering temperature, and can have the wrong sign where couplings compete.", "A coupling's neighbours are the number of such pairs that an atom of its first site has, on average.", "An element's sites are numbered as they come in the structure.", "The remaining notes are on the crystal's structure and ground state.", "The crystal's structure is within 0.1 Å of space group Immm.", "r²SCAN can give a metal moments that are too large, or that the real one lacks, and can choose the wrong order."], "caution": "Some of these results are doubtful; see the notes after them.", "structure": {"cell": {"a": 18.562, "b": 4.295, "c": 4.681, "beta": 104.55}, "sites": [["Ba", "4i", 0.3303, 0, 0.3297], ["Ca", "2a", 0, 0, 0], ["F", "4i", 0.1083, 0, 0.3585], ["F", "4i", 0.1092, 0, 0.8649], ["F", "4i", 0.2633, 0, 0.7629], ["F", "4i", 0.4996, 0, 0.2341]], "relaxed_in": "r²SCAN", "starting_structure": "a calculated one from the Alexandria database"}, "values": {"curie_temperature_K": null, "mean_field_temperature_K": 837, "curie_weiss_temperature_K": 749, "model_keeps_the_order": true, "magnon_bandwidth_meV": 2490, "spin_wave_stiffness_meV_Å2": 23, "exchange_stiffness_pJ_per_m": 0.1, "mean_spins_with_what_they_induce_μB": {"F1": 0.31, "F2": 0.31, "F4": 0.38}, "chief_couplings": [{"pair": "F4–F4", "distance_Å": 2.2, "neighbours": 1, "J_meV": 179.0}, {"pair": "F4–F4", "distance_Å": 2.49, "neighbours": 1, "J_meV": 63.2}, {"pair": "F4–F4", "distance_Å": 4.68, "neighbours": 2, "J_meV": -9.4}, {"pair": "F1–F2", "distance_Å": 2.31, "neighbours": 1, "J_meV": 102.0}, {"pair": "F1–F2", "distance_Å": 2.37, "neighbours": 1, "J_meV": 89.6}, {"pair": "F1–F4", "distance_Å": 2.9, "neighbours": 2, "J_meV": -0.28}, {"pair": "F2–F4", "distance_Å": 2.9, "neighbours": 2, "J_meV": -0.29}, {"pair": "F1–F1", "distance_Å": 4.68, "neighbours": 2, "J_meV": -3.6}]}, "ground_state": {"method": "r²SCAN", "program": "dft", "energy_above_hull_meV_per_atom": 77, "magnetic_order": "ferromagnetic", "kind_of_order_is_decided_in_this_method": false}, "notes_on_the_results": {"notes": ["No d or f shell in it has a moment of over 0.25 μB, so the model takes the atoms with the largest moments for its spins. Such moments needn't act as rigid spins, so its temperatures may be far off.", "An oxide or a halide without a gap is often a false metal, whose couplings can be far from the real crystal's.", "In this calculation it is a metal.", "All of one atom's couplings add up to: F1 +177, F2 +176, F4 +217 meV. The model fades them out between 12 and 24 Å, and each sum is of the faded ones, though the chief couplings are given whole.", "In the model this order is stable against every small turn, so no spiral, canting or other order lies lower.", "In a classical Monte Carlo (UppASD) it orders at 26 K, against 837 K in mean field. Its couplings of over a twentieth of the strongest join the spins only into chains. The Monte Carlo's figure then rests on what little holds the order together, and on the shape of the sample that was simulated, so it isn't given as a value. Whether and where the real crystal orders would also depend on quantum fluctuations and on the anisotropy, which is left out.", "The magnons are from linear spin-wave theory without anisotropy. Their stiffness is the geometric mean of three principal values that run from 2.2 to 1300 meV Å². The higher magnons would be broadened by the electrons' spin flips. The model holds these small moments at a fixed size, so its magnons may be far off.", "The response is on a k-mesh of 512 points, with a smearing of 0.1 eV.", "A metal's distant couplings converge slowly. In our test on 142 metals of up to 16 atoms, by the force theorem, a k-mesh 1.5 times as fine, with the couplings faded out by 36 Å, changed the mean-field temperature by a median 1%. It changed those stiffnesses and magnon speeds that we would give as values by a median 3%, and one in ten by over 14%, and it reversed the order's stability against small turns in 9 of the metals.", "The remaining notes are on the crystal's structure and ground state.", "The magnetic order is undecided, since the lowest states are too close to rank with confidence.", "The crystal's carriers and moments are those of holes in its anions' p bands. A functional without exact exchange spreads such holes too far, and so can a hybrid on the same symmetric structure. A real crystal would probably trap them, on single anions or in bonds between two, and not be a magnetic metal."]}, "run_times": {"this_property": ["r²SCAN single point (11 atoms, 100 k-points, spin-polarised, light settings): 15 s on 4 vCPUs (AMD EPYC).", "r²SCAN single point with exchange couplings (11 atoms, 512 k-points, spin-polarised): 14 min on 8 vCPUs (Intel Xeon).", "UppASD, classical Heisenberg Monte Carlo temperature scan with the model's ground state and spin waves (6 spins and 5,804 couplings per cell, supercells of some thousands of spins): 5.8 min on 2 vCPUs (AMD EPYC).", "Together these used 2.1 vCPU-hours."]}}